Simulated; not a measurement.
{"material": "amorphous Si₉₄Al₆ oxide", "nominal_atomic_percent": {"Al": 2.02, "O": 66.33, "Si": 31.65}, "how_its_cells_were_made": "The learned potential PET-MAD-S 1.6 cooled 6 melts of about 101 atoms (starting temperature 4400 to 4500 K) at 96 to 99 K/ps, with its pressure corrected to DFT's, to 45% of their starting temperature, and then to 300 K in a few ps. VASP, in r²SCAN+rVV10 without spin, then relaxed each glass's atoms and volume at 0 K. Springs kept the hot anions from pairing. So fast a quench leaves more disorder than a real glass has, and the composition may really crystallise or unmix.", "cell": "Number 4 of 6. One cell's values scatter about the glass's.", "atoms_in_the_cell": {"Al": 2, "O": 67, "Si": 32}, "structure": {"method": "A learned potential's quench, last relaxed in r²SCAN+rVV10 by our DFT code.", "cubic_cell_side_angstrom": 11.479, "positions_angstrom": {"Al": [[4.06, 1.03, 6.94], [1.22, 10.8, 2.43]], "O": [[1.14, 10.53, 7.2], [8.91, 1.74, 5.09], [5.29, 6.94, 6.73], [10.24, 5.1, 8.49], [7.57, 6.51, 5.14], [2.84, 6.06, 3.34], [0.63, 4.45, 10.84], [8.08, 8.59, 6.57], [10.96, 2.7, 3.92], [0.65, 6.51, 7.24], [4.37, 11.32, 5.77], [1.26, 2.04, 10.46], [1.37, 0.87, 3.23], [10.22, 0.44, 10.46], [0.78, 5.72, 4.69], [6.32, 7.18, 11.38], [1.82, 3.6, 3.45], [9.74, 6.71, 6.53], [1.22, 10.99, 9.72], [10.97, 9.46, 10.96], [10.43, 3.51, 6.41], [6.01, 4.59, 6.01], [10.51, 10.22, 5.6], [0.86, 3.56, 8.33], [10.03, 2.49, 8.82], [5.24, 4.89, 10.79], [7.04, 3.11, 3.81], [9.57, 8.19, 4.34], [4.66, 6.27, 1.56], [2.66, 10.05, 1.84], [3.03, 3.9, 9.77], [4.73, 4.2, 3.18], [4.86, 2.26, 10.69], [0.75, 0.1, 0.68], [3.6, 4.95, 6.96], [0.44, 2.54, 1.5], [2.92, 1.94, 1.0], [3.49, 10.12, 8.69], [4.32, 2.56, 6.26], [11.27, 6.89, 11.4], [7.54, 11.05, 6.83], [5.26, 6.53, 4.17], [5.23, 9.16, 1.27], [3.88, 8.21, 10.81], [0.79, 5.47, 1.88], [7.99, 0.98, 8.96], [5.48, 0.38, 8.26], [6.53, 0.69, 4.4], [3.43, 6.86, 8.69], [5.79, 9.71, 10.17], [6.92, 2.05, 6.61], [11.39, 1.15, 5.99], [10.22, 11.41, 7.95], [2.71, 0.98, 8.01], [6.68, 4.69, 1.5], [10.46, 7.68, 8.98], [2.34, 6.25, 11.22], [0.61, 8.25, 5.12], [11.45, 9.82, 3.11], [5.32, 3.63, 8.47], [2.75, 7.21, 6.05], [6.22, 9.64, 5.02], [4.7, 10.83, 3.2], [4.58, 0.04, 0.65], [5.78, 9.34, 7.64], [5.55, 2.25, 1.73], [1.43, 8.17, 9.75]], "Si": [[1.39, 1.7, 0.54], [0.82, 2.37, 3.09], [11.21, 11.18, 6.68], [11.38, 8.04, 10.27], [4.23, 10.36, 1.74], [5.11, 10.23, 8.78], [2.77, 7.34, 10.09], [4.38, 5.78, 3.07], [10.4, 2.27, 5.36], [1.47, 3.52, 9.81], [6.05, 6.15, 5.52], [0.89, 5.75, 0.29], [5.41, 11.0, 4.6], [10.62, 6.53, 7.84], [6.88, 9.62, 6.49], [1.5, 5.19, 3.33], [10.75, 3.66, 7.98], [6.07, 3.54, 2.56], [7.31, 1.96, 4.96], [8.75, 7.52, 5.57], [5.38, 8.54, 11.27], [9.62, 0.96, 9.04], [5.81, 5.75, 0.56], [4.62, 3.68, 9.92], [4.84, 3.9, 6.92], [2.14, 11.02, 8.4], [4.5, 1.64, 0.66], [3.75, 6.55, 7.14], [0.02, 10.96, 10.77], [1.19, 6.9, 5.75], [10.91, 9.13, 4.46], [7.02, 0.83, 7.68]]}}, "density": {"method": "The volume that VASP's r²SCAN+rVV10 gave after the learned potential's quench.", "known_error": "It was 4% from the measured density (root mean square) in 45 oxide glasses and dense films.", "g_per_cm3": 2.22}, "thermal_conductivity": {"method": "Calculated by the harmonic theory of Allen and Feldman, in r²SCAN+rVV10 without spin, by our plane-wave PAW DFT code. That relaxed the cell's atoms again at its volume, to 0.003 eV/Å, and found its force constants by perturbation theory, at 500 eV and Γ. They were interpolated to 4×4×4 wavevectors, with the long-ranged forces of the Born charges. A mode's diffusivity sums its couplings to the others by the heat flux, and we gave that sum's delta function a Gaussian's standard deviation of 1.5 meV, which is four spacings of the lower half of the modes. The modes have Bose–Einstein statistics, and the structure is frozen at every temperature. Anharmonicity, the long free paths of sound waves, any electrons' heat and a film's interfaces are left out.", "known_error": "It usually reads low, and it failed its check on films. For about 55 bulk oxide glasses at room temperature, it gave a median 0.8 of the measured value, and 0.65 to 1.1 for eight in ten. About a quarter of those were measured as diffusivities, which we multiplied by our own heat capacities. For 19 oxide and nitride films the median was 0.8 too, but that range was 0.5 to 1.6, and it predicted the changes between one laboratory's films no better than assuming none. In–Zn and In–Ga–Zn oxides read 0.45 to 0.75, and no oxide of Hf or Zr could be checked. Other temperatures are nearly unchecked, and the cold values can be much lower still, as Si₃N₄'s was at 100 K.", "at_300_k_w_per_m_k": 0.846, "along_x_y_and_z_at_300_k_w_per_m_k": [0.725, 0.82, 0.994], "by_temperature_w_per_m_k": {"100 K": 0.398, "150 K": 0.568, "200 K": 0.689, "250 K": 0.778, "300 K": 0.846, "400 K": 0.942, "500 K": 1.0, "600 K": 1.04}}, "dielectric_response": {"method": "Perturbation theory in r²SCAN+rVV10 by our DFT code, on a shifted 2×2×2 mesh, with the ions' part from the harmonic modes at Γ. One soft mode can dominate that part in a cell.", "known_error": "These weren't themselves checked against measurements. In 356 oxide cells both constants were a median 2% above those of a method in VASP, whose static constant erred by about 25% against measured oxides. That one was 1.6 to 1.8 times too high for five of nine films with much La or Zr, and only 0.4 to 0.6 of the four highest measured constants, those of Nb₂O₅, SrTa₂O₆, LaLuO₃ and a bismuth borate.", "electronic_dielectric_constant": 2.14, "static_dielectric_constant": 3.83, "mean_born_charges_e": {"Al": 2.57, "O": -1.58, "Si": 3.16}}, "run_times": ["r²SCAN+rVV10 relaxation, perturbation theory with a field and Allen–Feldman sums in our DFT code (101 atoms): 446 s on 16 vCPUs (AMD EPYC)."]}